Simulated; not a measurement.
{"formula": "Y5HfSb6", "space_group": "C2/m", "property": "orbital make-up of the electronic states", "method": {"name": "r²SCAN+rVV10, with Löwdin's projections of the states", "program": "our DFT code", "known_error": "In our tests on 61 crystals, our DFT code and VASP agreed within 0.05 eV on a centre and 1 point on a share nine times in ten, but another choice of orbitals often changes a share by 10 to 60% of itself, and typically moves a centre by 0.1 eV, or by 0.3 for an early metal's d and 0.7 for a metal's p."}, "notes": ["Our DFT code projects the states on free atoms' orbitals, made orthogonal by Löwdin's method, and our own script averages over energy, so counts and shares are approximate.", "A shell's centre is the mean energy of the middle 80% of its filled states, over all its element's atoms, and its marks are the means around their 10% and 90% points. Its count includes its share of the bonds, so a formally empty shell has one too.", "Energies are from the Fermi level, and states are counted down to −17 eV. A shell may have gaps between its marks, so its centre is a mean and needn't be a level. Weight in a distant band can pull a mark far out, and the centre too.", "Densities of states are of both spins, and are converged to about 5%, except beside narrow peaks and in dips. Those at the Fermi level are averaged over about 0.1 eV, so beside a steep edge they take in its tail.", "The rest of the states lies in shells that aren't named, such as most elements' outer s, or in no orbital, as between the atoms. Most metals' empty p shells aren't projected on, so their neighbours' counts and shares take in part of that weight.", "The d shell of Y is wide enough to take in part of the neighbours' states, so its weight in the filled states and at the Fermi level can be too high.", "These states are calculated without spin–orbit coupling, which would split Hf 5d and Sb 5p."], "values": {"filled_shells": {"Y 4d": {"electrons_per_atom": 2.0, "centre_eV": null, "lower_mark_eV": null, "upper_mark_eV": -1.2}, "Hf 5d": {"electrons_per_atom": 2.8, "centre_eV": -2.96, "lower_mark_eV": null, "upper_mark_eV": -1.2}, "Sb 5s": {"electrons_per_atom": 1.5, "centre_eV": -9.66, "lower_mark_eV": -10.3, "upper_mark_eV": -8.7}, "Sb 5p": {"electrons_per_atom": 3.9, "centre_eV": -2.83, "lower_mark_eV": -4.3, "upper_mark_eV": -1.6}}, "states_at_the_fermi_level_per_eV_per_atom": 0.21, "mean_states_per_eV_per_atom_in_ranges_from_the_fermi_level": {"−1.5 to 0 eV": 0.19, "−0.3 to 0 eV": 0.17, "0 to 0.3 eV": 0.26, "0 to 1.5 eV": 0.5}, "shares_at_the_fermi_level_percent": {"Y 4d": 56, "Hf 5d": 20, "Sb 5p": 19, "the rest": 5}, "states_at_the_fermi_level_per_eV_per_atom_of_its_element": {"Y 4d": 0.28, "Hf 5d": 0.51, "Sb 5s": 0.002, "Sb 5p": 0.078}}, "structure": {"cell": {"a": 7.469, "b": 12.949, "c": 7.472, "beta": 109.49}, "sites": [["Y", "2a", 0, 0, 0], ["Y", "4g", 0, 0.3285, 0], ["Y", "4h", 0, 0.1651, 0.5], ["Hf", "2d", 0, 0.5, 0.5], ["Sb", "4i", 0.2608, 0, 0.7465], ["Sb", "8j", 0.2414, 0.3386, 0.7419]], "relaxed_in": "r²SCAN+rVV10", "starting_structure": "a calculated one from the Alexandria database"}, "ground_state": {"method": "r²SCAN+rVV10", "program": "our DFT code", "energy_above_hull_meV_per_atom": 27, "magnetic_order": "none"}, "notes_on_the_results": {"notes": ["Part of Y 4d lies far down, among the s bands, which pull its lower mark down to −8.1 eV, and can pull its centre too, which comes out at −2.96 eV, so neither is given as a value.", "Part of Hf 5d lies far down, among the s bands, which pull its lower mark down to −7.3 eV, so that isn't given as a value.", "Within 1.5 eV of the Fermi level the density of states, per eV and atom and averaged over about 0.1 eV, is highest (0.91) at the upper end of that range. Within 1.5 eV of the Fermi level it is lowest (0.12) at −0.75 eV."]}, "run_times": {"this_property": ["Our DFT code, r²SCAN+rVV10 single point with density of states (12 atoms, 180 k-points, 1,210-point k-mesh for the density of states): 2.9 min on 16 vCPUs (Intel Xeon)."]}}